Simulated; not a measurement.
{"material": "amorphous P₀.₈La₀.₂O₂.₃ on 4H-SiC", "family": "amorphous insulators on GaN and silicon carbide", "design": {"channel": "4H-SiC", "host": "P", "guest": "La", "share": 0.2, "nitrogen": 0}, "what": "one cell of amorphous P₀.₈La₀.₂O₂.₃", "formula": "La6O69P24", "method": "Quenched from the melt with the learned potential PET-MAD, which also gave the vibrations, and relaxed with its cell in r²SCAN (our DFT code). The gap with vibrations is from one snapshot, so its difference from the gap at rest is noisy. A gap is at Γ. It passes over one filled level for every 20 anions, and up to as many empty ones that are spread over fewer than ten atoms. The optical permittivity is from r²SCAN in VASP.", "check_against_measurements": {"summary": "Barriers for holes were compared with 18 photoemission values from three groups, mostly of simple oxides on GaN. A change of insulator within one group's values was 0.63 eV off, against 1.03 eV for predicting no change, but among the metal oxides alone it was hardly better than predicting no change. Barriers for electrons failed the same check (1.6 eV off, no better than no change), and oxynitrides, the interface's own dipole and the other properties are unchecked.", "properties": {"barrier for holes": {"bar": "missed, with an error in a change of 0.63 eV, where 0.5 was allowed and predicting no change gives 1.03", "least_change_taken_as_resolved": "0.65 eV"}}, "failed": {"barrier for electrons": "an error in a change of 1.63 eV, against a bar of 0.50 and 1.60 for predicting no change"}}, "known_limit": "Against 12 measured cases on GaN and SiC, ten of this method's conduction edges were within about 0.8 eV, as often high as low. MgO's was about 3 eV too low, and that of an oxide of Al and Ti 1.5 eV too high. So a change in the barrier for electrons between insulators was no better than predicting none.", "caveats": ["By our own rule, a cell is partly crystallised if its cations' strongest Bragg peak is over half a perfect crystal's. Glassy ones have 0.15 to 0.4 of it, and some lie between.", "The hybrid's gaps of these glasses can miss those of real films by about 2 eV either way. Silica's is 9.9 eV against a measured 8.9 (Afanas'ev and Stesmans, 2000), and MgO's barriers on GaN are 2.3 eV for holes and 0.1 for electrons, against a measured 1.2 and 2.8 (Supardan and colleagues, 2019)."], "quench_ps": 14.4, "partly_crystallised": false, "density_g_cm3": 2.968, "optical_permittivity_zz": 2.365, "gap_ev": {"r2scan": 5.091, "hse06": 6.766, "dielectric_dependent_pbe0": 9.341, "dielectric_dependent_pbe0_with_vibrations": 8.831}, "cations": {"La": {"anions_around": 7.5, "median_bond_angstrom": 2.515}, "P": {"anions_around": 4.0, "median_bond_angstrom": 1.553}}, "largest_force_left_ev_angstrom": 0.363, "structure_from_learned_potential": {"lattice_angstrom": [[11.634, 0.0, 0.0], [0.0, 11.634, 0.0], [0.0, 0.0, 11.634]], "sites_fractional": [["La", 0.1035, 0.3027, 0.5649], ["P", 0.8907, 0.6545, 0.8599], ["La", 0.287, 0.3417, 0.0575], ["P", 0.4499, 0.1295, 0.0847], ["P", 0.0592, 0.3435, 0.2573], ["O", 0.2822, 0.7995, 0.4464], ["O", 0.9665, 0.3091, 0.1726], ["P", 0.6148, 0.1916, 0.527], ["O", 0.425, 0.4304, 0.3936], ["O", 0.4551, 0.2385, 0.7215], ["O", 0.9843, 0.5212, 0.069], ["O", 0.0715, 0.4944, 0.643], ["O", 0.1426, 0.1477, 0.0399], ["P", 0.0225, 0.9959, 0.5672], ["O", 0.2237, 0.9705, 0.1524], ["O", 0.794, 0.0152, 0.7752], ["O", 0.0587, 0.9968, 0.4295], ["O", 0.8908, 0.3751, 0.944], ["O", 0.2026, 0.95, 0.9596], ["O", 0.7962, 0.2012, 0.8883], ["O", 0.4391, 0.021, 0.7757], ["O", 0.8938, 0.8743, 0.3537], ["La", 0.8784, 0.7389, 0.5413], ["O", 0.9008, 0.7059, 0.7454], ["P", 0.3165, 0.7353, 0.568], ["O", 0.0493, 0.6855, 0.1864], ["P", 0.7246, 0.5866, 0.2846], ["P", 0.6486, 0.9788, 0.0848], ["O", 0.0369, 0.6421, 0.4881], ["O", 0.0276, 0.8778, 0.6151], ["O", 0.5892, 0.3325, 0.2852], ["O", 0.4409, 0.4566, 0.1782], ["O", 0.5696, 0.0792, 0.1346], ["O", 0.1874, 0.4804, 0.4677], ["O", 0.8866, 0.0129, 0.5211], ["P", 0.653, 0.5241, 0.8825], ["P", 0.661, 0.5421, 0.6337], ["O", 0.7812, 0.48, 0.2407], ["O", 0.3714, 0.4022, 0.8365], ["O", 0.5864, 0.868, 0.0707], ["P", 0.5129, 0.4342, 0.2837], ["O", 0.0148, 0.9667, 0.0807], ["O", 0.3424, 0.8034, 0.0562], ["O", 0.9794, 0.5484, 0.8619], ["P", 0.3811, 0.731, 0.3745], ["P", 0.0015, 0.4541, 0.9559], ["P", 0.9262, 0.9962, 0.3886], ["O", 0.6859, 0.3894, 0.8922], ["P", 0.3533, 0.3326, 0.732], ["O", 0.1977, 0.5368, 0.1063], ["O", 0.4783, 0.8022, 0.3276], ["P", 0.5058, 0.1158, 0.7324], ["O", 0.7115, 0.681, 0.1913], ["O", 0.7712, 0.4577, 0.6605], ["O", 0.9029, 0.291, 0.6388], ["O", 0.6776, 0.0283, 0.9592], ["O", 0.5879, 0.489, 0.5478], ["P", 0.0854, 0.5646, 0.1612], ["P", 0.727, 0.0875, 0.8507], ["O", 0.4648, 0.2112, 0.9871], ["O", 0.5836, 0.5522, 0.3035], ["O", 0.51, 0.2661, 0.4923], ["O", 0.7708, 0.638, 0.3934], ["O", 0.7059, 0.6614, 0.629], ["O", 0.3373, 0.6536, 0.2818], ["La", 0.4952, 0.6897, 0.1436], ["O", 0.7717, 0.5845, 0.8775], ["P", 0.1244, 0.5625, 0.5448], ["O", 0.5602, 0.0952, 0.6061], ["O", 0.7587, 0.9751, 0.1493], ["O", 0.7991, 0.3725, 0.4624], ["O", 0.376, 0.1757, 0.1776], ["O", 0.3873, 0.4013, 0.612], ["O", 0.07, 0.0983, 0.6245], ["O", 0.2412, 0.2742, 0.7152], ["O", 0.2182, 0.6507, 0.6024], ["O", 0.6184, 0.15, 0.8016], ["O", 0.8958, 0.09, 0.3094], ["P", 0.3964, 0.3407, 0.4893], ["La", 0.8898, 0.8112, 0.1508], ["La", 0.7939, 0.275, 0.2824], ["O", 0.6781, 0.1463, 0.4285], ["O", 0.3569, 0.8051, 0.6625], ["O", 0.2969, 0.2662, 0.4678], ["O", 0.1071, 0.3884, 0.9385], ["O", 0.5794, 0.5649, 0.9763], ["O", 0.7353, 0.2863, 0.077], ["O", 0.9008, 0.729, 0.9634], ["P", 0.3009, 0.9226, 0.05], ["P", 0.1277, 0.0234, 0.0587], ["O", 0.4004, 0.0102, 0.0311], ["P", 0.7745, 0.3129, 0.961], ["O", 0.0234, 0.3038, 0.3763], ["P", 0.8006, 0.3463, 0.5872], ["O", 0.598, 0.5301, 0.7621], ["O", 0.0541, 0.4853, 0.2648], ["O", 0.6887, 0.2643, 0.6134], ["O", 0.1804, 0.317, 0.2204], ["O", 0.4115, 0.6638, 0.4938]]}, "structure_after_r2scan": {"lattice_angstrom": [[11.282, -0.432, 0.304], [-0.432, 11.486, 0.663], [0.304, 0.663, 11.637]], "sites_fractional": [["La", 0.0784, 0.3005, 0.5784], ["P", 0.8967, 0.6903, 0.8456], ["La", 0.296, 0.3521, 0.0495], ["P", 0.4512, 0.1075, 0.1552], ["P", 0.0678, 0.3475, 0.2596], ["O", 0.2951, 0.8195, 0.4208], ["O", 0.9781, 0.3155, 0.1743], ["P", 0.5974, 0.1616, 0.5503], ["O", 0.4302, 0.3998, 0.4111], ["O", 0.3841, 0.1438, 0.7535], ["O", 0.0048, 0.5381, 0.0558], ["O", 0.0225, 0.5391, 0.6056], ["O", 0.1634, 0.1702, 0.0324], ["P", 0.0399, 0.9869, 0.543], ["O", 0.1938, 0.9695, 0.1509], ["O", 0.7736, 0.0582, 0.7667], ["O", 0.0733, 0.0329, 0.4052], ["O", 0.8922, 0.4018, 0.9377], ["O", 0.2157, 0.9792, 0.956], ["O", 0.7726, 0.2428, 0.8685], ["O", 0.4535, 0.9447, 0.8324], ["O", 0.9402, 0.8748, 0.3264], ["La", 0.9167, 0.7178, 0.5124], ["O", 0.8941, 0.7411, 0.7251], ["P", 0.3168, 0.7674, 0.5532], ["O", 0.0802, 0.699, 0.1597], ["P", 0.7325, 0.5815, 0.256], ["P", 0.6545, 0.9718, 0.0946], ["O", 0.0923, 0.6587, 0.4243], ["O", 0.0755, 0.8667, 0.5737], ["O", 0.5853, 0.3173, 0.2904], ["O", 0.4442, 0.4579, 0.1927], ["O", 0.5858, 0.0663, 0.153], ["O", 0.1995, 0.4743, 0.5017], ["O", 0.8983, 0.9678, 0.5055], ["P", 0.6473, 0.547, 0.8861], ["P", 0.6498, 0.5497, 0.6286], ["O", 0.7865, 0.4768, 0.2166], ["O", 0.3804, 0.3343, 0.8448], ["O", 0.5789, 0.8767, 0.052], ["P", 0.5164, 0.4214, 0.2936], ["O", 0.0017, 0.9947, 0.0483], ["O", 0.321, 0.8101, 0.07], ["O", 0.9877, 0.5876, 0.8471], ["P", 0.3994, 0.7468, 0.368], ["P", 0.0115, 0.4842, 0.9405], ["P", 0.9421, 0.9943, 0.369], ["O", 0.6732, 0.4131, 0.9171], ["P", 0.3345, 0.2729, 0.7491], ["O", 0.228, 0.555, 0.0868], ["O", 0.4978, 0.817, 0.2948], ["P", 0.4863, 0.0606, 0.7744], ["O", 0.7048, 0.6709, 0.1537], ["O", 0.7468, 0.4522, 0.6578], ["O", 0.87, 0.2874, 0.6331], ["O", 0.7204, 0.0531, 0.9831], ["O", 0.5539, 0.5024, 0.5658], ["P", 0.1105, 0.5788, 0.1416], ["P", 0.7161, 0.1121, 0.8582], ["O", 0.4528, 0.2267, 0.0877], ["O", 0.5978, 0.5371, 0.3147], ["O", 0.4797, 0.2008, 0.497], ["O", 0.806, 0.6483, 0.3361], ["O", 0.7201, 0.6625, 0.5894], ["O", 0.3509, 0.6477, 0.3062], ["La", 0.4807, 0.6879, 0.1323], ["O", 0.7717, 0.6118, 0.8875], ["P", 0.1325, 0.5786, 0.5241], ["O", 0.5505, 0.0608, 0.6482], ["O", 0.7537, 0.9374, 0.1665], ["O", 0.7725, 0.384, 0.4578], ["O", 0.393, 0.0809, 0.2696], ["O", 0.3967, 0.3345, 0.6266], ["O", 0.0588, 0.0844, 0.6136], ["O", 0.2045, 0.2575, 0.7373], ["O", 0.2203, 0.6633, 0.5938], ["O", 0.5802, 0.1377, 0.8402], ["O", 0.8851, 0.0875, 0.3012], ["P", 0.3845, 0.2948, 0.502], ["La", 0.8999, 0.8033, 0.1424], ["La", 0.7921, 0.2716, 0.2888], ["O", 0.6819, 0.1287, 0.4631], ["O", 0.3397, 0.8473, 0.6379], ["O", 0.2657, 0.2418, 0.4858], ["O", 0.1177, 0.4237, 0.916], ["O", 0.5562, 0.5797, 0.9684], ["O", 0.7436, 0.2751, 0.0802], ["O", 0.9183, 0.7614, 0.9418], ["P", 0.292, 0.9326, 0.0608], ["P", 0.1272, 0.0429, 0.0445], ["O", 0.401, 0.0221, 0.061], ["P", 0.7699, 0.3301, 0.9623], ["O", 0.0158, 0.3082, 0.3822], ["P", 0.7691, 0.3478, 0.5842], ["O", 0.6022, 0.5568, 0.7635], ["O", 0.0751, 0.4916, 0.2529], ["O", 0.6461, 0.2628, 0.6196], ["O", 0.1922, 0.3176, 0.2289], ["O", 0.4298, 0.7057, 0.5002]]}, "run_times": ["r²SCAN and HSE06 on the channel's crystal in our DFT code (8 atoms): 8 s on 16 vCPUs (Intel Xeon).", "melt, quench and vibrations of the glass with PET-MAD, 6 runs (99 atoms): 812 to 2,364 s each on 4 vCPUs (AMD EPYC, Intel Xeon).", "r²SCAN relaxation of the glass in our DFT code, 6 runs (99 atoms): 220 to 445 s each on 16 vCPUs (AMD EPYC).", "levels of the glass in our DFT code, once with HSE06 and twice with dielectric-dependent PBE0, 6 runs (99 atoms): 234 to 857 s each on 16 vCPUs (AMD EPYC, Intel Xeon).", "melt and quench of the insulator on the channel with PET-MAD, 10 runs (279 atoms): 744 to 5,520 s each on 16 vCPUs (AMD EPYC, Intel Xeon).", "r²SCAN relaxation of the stack in our DFT code, 10 runs (375 atoms): 284 to 669 s each on 16 vCPUs (AMD EPYC, Intel Xeon)."]}